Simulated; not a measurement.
{"formula": "Sc2Ni2Rh4B", "space_group": "I4/mmm", "property": "optical response and colour of a metal", "method": {"name": "r²SCAN", "program": "dft", "known_error": "In our tests on 21 metals, its reflectance near 633 nm missed the measured one by 4 percentage points in the median, but by 19 to 28 in copper, TiN and AuAl₂, and in an earlier test by 38 in VN."}, "notes": ["The spectrum is that of independent particles, without local fields or spin–orbit coupling. The free electrons' damping isn't calculated, but taken as 0.1 eV. The transitions between bands are smeared by 0.1 eV, and their lifetimes, which would smooth peaks and dips, are left out.", "A reflectance is a flat surface's at normal incidence, and the colour is that of its mirror reflection in daylight. They and ε are means over polarisations. The film is free-standing and has that mean ε, and the sunlight is AM1.5G. The sphere is far smaller than the wavelength, and a value for a range is a mean over photon energy.", "These are the figures of the magnetic order that is given, and can change much with that order. The plasma energy and colour can be far off if the moments are false.", "The lowest plasmon is taken as the first energy at which ε₁ rises through zero with an ε₂ under 2, or under 5 if that zero is sharp. The strongest peak of energy loss can lie far higher. Over 8 eV ε₁ often grazes zero, so the plasmon can be many eV wide, and another zero could have counted. Its energy hasn't been tested against measurement.", "The remaining notes are on the crystal's structure and ground state.", "r²SCAN can give a metal moments that are too large, or that the real one lacks, and can choose the wrong order."], "structure": {"cell": {"a": 5.645, "c": 7.539}, "sites": [["Sc", "4d", 0, 0.5, 0.25], ["Ni", "4e", 0, 0, 0.262], ["Rh", "8h", 0.2576, 0.2576, 0], ["B", "2a", 0, 0, 0]], "relaxed_in": "r²SCAN", "starting_structure": "a calculated one from the Alexandria database"}, "values": {"unscreened_plasma_energy_of_free_electrons_eV": 4.32, "least_unscreened_plasma_energy_over_polarisations_eV": 3.71, "polarisation_of_plasmon_and_onset": "across c", "lowest_plasmon_eV": 10.74, "interband_onset_eV": null, "reflectance_percent": {"450 nm": 56, "550 nm": 56, "633 nm": 55, "650 nm": 56}, "permittivity_at_633_nm": {"ε1": 5.6, "ε2": 27}, "interband_ε2": {"0.5 eV": 45, "0.75 eV": 35, "1 eV": 22, "1.25 eV": 24, "1.5 eV": 24, "2 eV": 26, "3 eV": 21, "5 eV": 9.8}, "colour_CIELAB": {"L*": 79, "a*": 1, "b*": -1, "C*": 1}, "sunlight_absorbed_by_an_opaque_piece_percent": 43, "daylight_through_a_10_nm_film_percent": 17, "width_of_hyperbolic_range_eV": 0.0, "absorption_of_a_small_sphere_in_water_um2_per_um3": {"400 to 700 nm": 11, "700 to 1350 nm": 4.7}, "mean_interband_ε2_from_800_to_2500_nm": 29}, "ground_state": {"method": "r²SCAN", "program": "dft", "energy_above_hull_meV_per_atom": 0, "magnetic_order": "ferromagnetic"}, "notes_on_the_results": {"notes": ["The free electrons' plasma energy is 4.32 eV (4.6 across c and 3.7 along c). The plasmon is given for light polarised across c, where the crystal conducts best. That polarisation's ε₁ first rises through zero at 1.08 eV, but with an ε₂ of 24 that is too damped to count as a plasmon. The lowest zero that is sharp, or has little loss, is the plasmon at 10.74 eV.", "Up to 8 eV, the mean ε₂ of the transitions between bands has a local peak of 27 at 1.8 eV. For light polarised across c, the ε₂ of the transitions between bands is already over 1 at 0.3 eV, the lowest energy that is looked at, so no onset is given. A clear window, in which it stays under 1 just above the plasmon, is looked for only where the plasmon lies under 5 eV.", "At 633 nm, depending on the polarisation, it reflects 54% across c and 58% along c, a contrast of 4 points.", "The absorption of a small sphere of it in water has no strong, clear peak between 0.5 and 5 eV, but rises to 53 μm² per μm³ by 5 eV. The sphere's plasmon needs ε₁ near −3.5 and a small ε₂.", "From 4.78 eV to 5.00 eV, ε₁ is negative for one polarisation and positive for another, and that is the widest of several such stretches. But to count as hyperbolic it has to be larger in size than ε₂ in both, and no such range is 0.05 eV wide. Within that stretch it comes nearest at 4.88 eV, where ε is −4.1 + 10i across c and 0.60 + 9.4i along c."]}, "run_times": {"this_property": ["r²SCAN single point with independent-particle optics (9 atoms, 9×9×9 k-mesh, 145 bands, k·p interpolation between the k-points, spin-polarised): 3.6 min on 4 vCPUs (AMD EPYC)."]}}